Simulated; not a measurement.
{"formula": "Pt2AuAl", "space_group": "P4/mmm", "property": "optical response and colour of a metal", "method": {"name": "r²SCAN", "program": "dft", "known_error": "In our tests on 21 metals, its reflectance near 633 nm missed the measured one by 4 percentage points in the median, but by 19 to 28 in copper, TiN and AuAl₂, and in an earlier test by 38 in VN."}, "notes": ["The spectrum is that of independent particles, without local fields or spin–orbit coupling. The free electrons' damping isn't calculated, but taken as 0.1 eV. The transitions between bands are smeared by 0.1 eV, and their lifetimes, which would smooth peaks and dips, are left out.", "A reflectance is a flat surface's at normal incidence, and the colour is that of its mirror reflection in daylight. They and ε are means over polarisations. The film is free-standing and has that mean ε, and the sunlight is AM1.5G. The sphere is far smaller than the wavelength, and a value for a range is a mean over photon energy.", "r²SCAN puts the filled d bands of Au too high, so any transitions from them begin too low, in a true metal by some tenths of an eV.", "The lowest plasmon is taken as the first energy at which ε₁ rises through zero with an ε₂ under 2, or under 5 if that zero is sharp. The strongest peak of energy loss can lie far higher. Over 8 eV ε₁ often grazes zero, so the plasmon can be many eV wide, and another zero could have counted. Its energy hasn't been tested against measurement."], "values": {"unscreened_plasma_energy_of_free_electrons_eV": 7.12, "least_unscreened_plasma_energy_over_polarisations_eV": 6.61, "polarisation_of_plasmon_and_onset": "along c", "lowest_plasmon_eV": 16.9, "interband_onset_eV": null, "reflectance_percent": {"450 nm": 50, "550 nm": 62, "633 nm": 67, "650 nm": 67}, "permittivity_at_633_nm": {"ε1": -9.8, "ε2": 17}, "interband_ε2": {"0.5 eV": 28, "0.75 eV": 19, "1 eV": 20, "1.25 eV": 23, "1.5 eV": 22, "2 eV": 15, "3 eV": 8.8, "5 eV": 6.3}, "plasmonic_quality_−ε1/ε2_at_633_nm": 0.59, "colour_CIELAB": {"L*": 83, "a*": 0, "b*": 11, "C*": 11}, "sunlight_absorbed_by_an_opaque_piece_percent": 32, "daylight_through_a_10_nm_film_percent": 30, "width_of_hyperbolic_range_eV": 0.0, "absorption_of_a_small_sphere_in_water_um2_per_um3": {"400 to 700 nm": 23, "700 to 1350 nm": 4.2}, "mean_interband_ε2_from_800_to_2500_nm": 22}, "structure": {"cell": {"a": 2.884, "c": 7.361}, "sites": [["Pt", "2g", 0, 0, 0.2849], ["Au", "1c", 0.5, 0.5, 0], ["Al", "1d", 0.5, 0.5, 0.5]], "relaxed_in": "r²SCAN", "starting_structure": "a calculated one from the Alexandria database"}, "ground_state": {"method": "r²SCAN", "program": "dft", "energy_above_hull_meV_per_atom": 22, "magnetic_order": "none"}, "notes_on_the_results": {"notes": ["The free electrons' plasma energy is 7.12 eV (6.6 across c and 8.0 along c). The plasmon is given for light polarised along c, where the crystal conducts best. That polarisation's ε₁ first rises through zero at 3.01 eV, but with an ε₂ of 7.9 that is too damped to count as a plasmon. The lowest zero that is sharp, or has little loss, is the plasmon at 16.90 eV.", "Up to 8 eV, the mean ε₂ of the transitions between bands has a local peak of 25 at 1.4 eV. For light polarised along c, the ε₂ of the transitions between bands is already over 1 at 0.3 eV, the lowest energy that is looked at, so no onset is given. A clear window, in which it stays under 1 just above the plasmon, is looked for only where the plasmon lies under 5 eV.", "At 633 nm, depending on the polarisation, it reflects 64% across c and 72% along c, a contrast of 8 points.", "The absorption of a small sphere of it in water has no strong, clear peak between 0.5 and 5 eV, but rises to 60 μm² per μm³ by 5 eV. The sphere's plasmon needs ε₁ near −3.5 and a small ε₂.", "From 3.01 eV to 3.26 eV, ε₁ is negative for one polarisation and positive for another. But to count as hyperbolic it has to be larger in size than ε₂ in both, and no such range is 0.05 eV wide. Within that stretch it comes nearest at 3.14 eV, where ε is −2.2 + 9.3i across c and 0.42 + 8.7i along c."]}, "run_times": {"this_property": ["r²SCAN single point with independent-particle optics (4 atoms, 968 k-points, 484-point k-mesh for the optics, 61 bands, k·p interpolation between the k-points): 34 s on 4 vCPUs (AMD EPYC)."]}}